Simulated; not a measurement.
{"formula": "Y2CdSe4", "space_group": "Fd-3m", "property": "lattice thermal conductivity", "of": {"temperature_K": 300}, "method": {"name": "the phonons' Boltzmann equation with three-phonon, four-phonon and isotope scattering, and wave-like tunnelling between branches, on forces from r²SCAN+rVV10", "program": "The DFT code, phono3py 4.13 and FourPhonon 1.3, with our own scripts for the force constants", "known_error": "In our test of r²SCAN near 300 K on 44 crystals that are bonded in three dimensions, it lay typically 13% above single crystals' measured values and 50% above polycrystals', and one in ten was off by a factor of 2."}, "notes": ["The crystal is taken as perfectly ordered, and any mixing of its elements on one kind of site, as in a solid solution, would usually lower the conductivity, and greatly if their masses differ widely.", "The conductivity is a mean over directions, for the perfect lattice as it is at 0 K, whether or not that survives to this temperature.", "The force constants were fitted to the forces in 44 randomly displaced supercells, with Born charges found by perturbation theory with r²SCAN.", "The strongest bonds set the cubic forces' share, which says little of a loosely held atom.", "The carriers' medians are weighted by the heat that each mode carries, and that of the free path needn't be the product of the other two. These medians follow whichever modes still carry the heat, so more scattering can raise them.", "Branches are counted from the lowest at each wavevector.", "The phonons' mesh has 729 wavevectors, and a listed mode's share of the heat is that of all its equivalent wavevectors together. The modes nearest Γ also stand for the longer waves that the mesh misses, so their shares, and those of the lowest frequencies, depend on the mesh.", "Tunnelling between branches is in the conductivity, and is left out of the shares of the heat and of the medians.", "Wavevectors q are in the reciprocal axes of the conventional cell."], "caution": "The crystal's structure or ground state is in some doubt; see the notes after the results.", "values": {"conductivity_W_per_m_K": 3.7, "isotopically_pure_conductivity_W_per_m_K": 3.7, "conductivity_in_100_nm_grains_W_per_m_K": 1.9, "frequency_below_which_heat_is_carried_in_100_nm_grains_cm-1": {"50%": 42, "90%": 125}, "percent_of_heat_by_the_lowest_three_branches_in_100_nm_grains": 55, "lattice_thermal_diffusivity_mm2_per_s": 2.6, "isochoric_heat_capacity_MJ_per_m3_K": 1.4, "heat_carriers": {"median_free_path_nm": 99, "median_speed_km_per_s": 2.0, "median_lifetime_ps": 51, "percent_of_heat_capacity_that_carries_half_the_heat": 0.59}, "frequency_below_which_heat_is_carried_cm-1": {"50%": 26, "90%": 91}, "percent_of_heat_by_frequency_cm-1": {"0 to 20": 31, "20 to 40": 39, "40 to 60": 11, "60 to 80": 7, "80 to 100": 5, "100 to 120": 2, "120 to 140": 1, "over 140": 4}, "percent_of_heat_by_branch": {"1": 25, "2": 32, "3": 18, "4": 2, "5": 3, "6": 4, "7 to 42": 16}, "modes_that_carry_the_most_heat": [{"branch": 3, "at": "q = (1/9, 1/9, 1/9)", "equivalent_wavevectors": 8, "frequency_cm-1": 24, "speed_km_per_s": 4.2, "lifetime_ps": 83, "percent_of_heat": 8.9}, {"branch": 2, "at": "q = (2/9, 0, 0)", "equivalent_wavevectors": 6, "frequency_cm-1": 14, "speed_km_per_s": 2.1, "lifetime_ps": 370, "percent_of_heat": 6.6}, {"branch": 1, "at": "q = (2/9, 0, 0)", "equivalent_wavevectors": 6, "frequency_cm-1": 14, "speed_km_per_s": 2.1, "lifetime_ps": 370, "percent_of_heat": 6.6}, {"branch": 2, "at": "q = (2/9, 2/9, 0)", "equivalent_wavevectors": 12, "frequency_cm-1": 19, "speed_km_per_s": 2.1, "lifetime_ps": 150, "percent_of_heat": 4.5}, {"branch": 2, "at": "q = (1/9, 1/9, 1/9)", "equivalent_wavevectors": 8, "frequency_cm-1": 10, "speed_km_per_s": 1.7, "lifetime_ps": 220, "percent_of_heat": 3.9}, {"branch": 1, "at": "q = (1/9, 1/9, 1/9)", "equivalent_wavevectors": 8, "frequency_cm-1": 10, "speed_km_per_s": 1.7, "lifetime_ps": 220, "percent_of_heat": 3.9}, {"branch": 2, "at": "q = (1/3, 1/9, 1/9)", "equivalent_wavevectors": 24, "frequency_cm-1": 21, "speed_km_per_s": 1.8, "lifetime_ps": 81, "percent_of_heat": 3.4}, {"branch": 3, "at": "q = (2/9, 0, 0)", "equivalent_wavevectors": 6, "frequency_cm-1": 25, "speed_km_per_s": 3.8, "lifetime_ps": 55, "percent_of_heat": 3.4}], "heat_capacity_weighted_anharmonic_linewidth_percent_of_frequency": 1.7, "cubic_forces_at_classical_thermal_displacements_percent_of_harmonic": 21, "four_phonon_percent_of_heat_carrying_phonons_scattering": 12, "tunnelling_percent_of_conductivity": 5}, "structure": {"origin_choice": 2, "cell": {"a": 11.681}, "sites": [["Y", "16c", 0, 0, 0], ["Cd", "8b", 0.375, 0.375, 0.375], ["Se", "32e", 0.2439, 0.2439, 0.2439]], "relaxed_in": "r²SCAN+rVV10", "starting_structure": "a calculated one from the Materials Project"}, "ground_state": {"method": "r²SCAN+rVV10", "program": "dft", "energy_above_hull_meV_per_atom": 3, "magnetic_order": "none"}, "notes_on_the_results": {"notes": ["The conductivity would be 14% higher without four-phonon scattering, and unchanged in the relaxation-time approximation.", "Our own correction for the longest sound waves, which phono3py's mesh samples poorly, gives 15% of the conductivity.", "The grains' walls are taken to scatter every phonon. The conductivity in grains includes 0.18 W/(m K) of tunnelling, which was calculated again with the walls' scattering added to the modes' widths.", "Tunnelling isn't calculated again for the mean values without four-phonon scattering and with one isotope of each element, but is held at 0.20 W/(m K).", "By the fitted force constants, the lowest optical mode at Γ is 46 cm⁻¹, with 52% of its kinetic energy on Se and 48% on Y; and the lowest mode of the waves that double the cell, at L, is 32 cm⁻¹, moving the atoms mostly across the wavevector, with 53% of its kinetic energy on Se, 34% on Y and 13% on Cd. Under 40 cm⁻¹ the fit can be off by tens of cm⁻¹, and can hide a weak instability. A mode can be low because its atoms are heavy, so these shares needn't show which atom is held most loosely.", "A separate calculation of its harmonic spectrum, by frozen waves, found no imaginary mode at its own wavevectors.", "The remaining notes are on the crystal's structure and ground state.", "At its size, the gap in r²SCAN+rVV10 is typically 20 to 40% too narrow, by our tests, and can be under half the real one."]}, "run_times": {"this_property": ["Drawing of randomly displaced supercells: 1 s on 4 vCPUs (AMD EPYC).", "r²SCAN+rVV10 single point, 48 runs: from 8 s (42 atoms, 4 k-points) to 52 s (70 atoms, 12 k-points) on 16 vCPUs (AMD EPYC), summing to 15 min.", "r²SCAN DFPT permittivity and Born charges with their ground state (14 atoms, 4×4×4 k-mesh, further k-points of its own for the field's response): 26 s on 16 vCPUs (AMD EPYC).", "phono3py and FourPhonon, phonon Boltzmann transport with three-phonon scattering and randomly sampled four-phonon processes, after a fit of force constants to given forces (14 atoms, 729 three-phonon q-points): 1.8 min on 16 vCPUs (Intel Xeon).", "Together these used 4.7 vCPU-hours."]}}